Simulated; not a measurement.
{"formula": "Bi3TiNbO9", "space_group": "I4mm", "property": "band gap", "method": {"name": "HSE06, without phonons or spin–orbit coupling, but for the values that name the coupling", "program": "dft", "known_error": "In our tests on 25 oxides of early transition metals to which it gave 2 to 4 eV, HSE06 missed the measured gap, mostly an edge of absorption, by 0.4 eV on average, and was usually too wide."}, "notes": ["The change that spin–orbit coupling makes to the gap is from HSE06 made self-consistent with it.", "Coordinates of k are in the reciprocal axes of the conventional cell."], "structure": {"cell": {"a": 3.836, "c": 24.955}, "sites": [["Bi", "2a", 0, 0, 0], ["Bi", "2a", 0, 0, 0.1874], ["Bi", "2a", 0, 0, 0.3995], ["Ti", "2a", 0, 0, 0.6097], ["Nb", "2a", 0, 0, 0.7863], ["O", "2a", 0, 0, 0.5388], ["O", "2a", 0, 0, 0.6994], ["O", "2a", 0, 0, 0.862], ["O", "4b", 0, 0.5, 0.1251], ["O", "4b", 0, 0.5, 0.2762], ["O", "4b", 0, 0.5, 0.4501]], "relaxed_in": "r²SCAN", "starting_structure": "a calculated one from the Materials Project"}, "values": {"band_gap_eV": 2.99, "gap_type": "indirect", "valence_top_at": "zone-boundary point k = (0.5, 0, 0.5)", "conduction_bottom_at": "zone-boundary point k = (0, 0, 1)", "least_direct_gap_eV": 3.72, "least_direct_gap_at": "zone-boundary point k = (0, 0, 1)", "band_gap_with_spin_orbit_eV": 2.71, "least_direct_gap_with_spin_orbit_eV": 3.39}, "measured": ["Measured on Bi3TiNbO9 (Cmc21): band gap 3.1 eV.", "Measured on Bi3TiNbO9 (Cmc21): band gap 3.1 eV (undoped)."], "ground_state": {"method": "r²SCAN", "program": "dft", "energy_above_hull_meV_per_atom": 56, "band_gap_eV": 2.14, "band_gap_with_spin_orbit_eV": 1.95, "magnetic_order": "none"}, "notes_on_the_results": {"notes": ["The remaining notes are on the crystal's structure and ground state.", "The crystal lies 56 meV per atom above another structure of this formula, one from the Materials Project in space group P2_1."]}, "run_times": {"this_property": ["HSE06 single point with band energies, 2 runs (14 atoms): 12 s (25 k-points, bands at 3 k-points) and 20 s (49 k-points, bands at 4 k-points) on 16 vCPUs (AMD EPYC).", "HSE06+SOC single point with band energies (14 atoms, 25 k-points, bands at 3 k-points): 1.9 min on 16 vCPUs (AMD EPYC).", "Together these used 39 vCPU-minutes."]}}